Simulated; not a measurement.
{"formula": "C10H7Fe2NO7Se2", "space_group": "P-1", "property": "magnetic ground state among collinear orders", "method": {"name": "r²SCAN+rVV10", "program": "dft", "known_error": "On insulators without a U in our tests, it told rightly whether a magnet has a net moment or is an antiferromagnet in 124 of 135, missed measured ordered moments by 0.4 μB on average, and gave an order to 9 of 22 that really have none. Its competing phases and elements may have used any of our builds. Put on one zero, their energies agreed within 0.13 meV per atom in nine of ten, but about one magnetic run in fifty ended in another state."}, "notes": ["In a crystal of molecules, the gap in r²SCAN+rVV10 was typically 35 to 45% narrower than by G₀W₀ in our tests."], "caution": "Some of these results are doubtful; see the notes after them.", "structure": {"cell": {"a": 7.374, "b": 8.761, "c": 12.552, "alpha": 106.1, "beta": 92.35, "gamma": 107.99}, "sites": [["N", "2i", 0.1637, 0.2311, 0.1274], ["H", "2i", 0.0378, 0.161, 0.2596], ["H", "2i", 0.2041, 0.79, 0.825], ["H", "2i", 0.1997, 0.9966, 0.8801], ["H", "2i", 0.2887, 0.1951, 0.2649], ["H", "2i", 0.3235, 0.2714, 1.0007], ["H", "2i", 0.3079, 0.9082, 0.9658], ["H", "2i", 0.4545, 0.2637, 0.1226], ["Fe", "2i", 0.2282, 0.6621, 0.2534], ["Fe", "2i", 0.4632, 0.355, 0.6605], ["C", "2i", 0.005, 0.8188, 0.9449], ["C", "2i", 0.0073, 0.5643, 0.1634], ["C", "2i", 0.1725, 0.2368, 0.2416], ["C", "2i", 0.1907, 0.8816, 0.9007], ["C", "2i", 0.1551, 0.7742, 0.3738], ["C", "2i", 0.2844, 0.1855, 0.6839], ["C", "2i", 0.3315, 0.4889, 0.6521], ["C", "2i", 0.3414, 0.3026, 0.0913], ["C", "2i", 0.3272, 0.8413, 0.2098], ["C", "2i", 0.4519, 0.2385, 0.5199], ["O", "2i", -0.0012, 0.8148, 0.0414], ["O", "2i", 0.169, 0.0761, 0.7012], ["O", "2i", 0.1374, 0.5016, 0.8939], ["O", "2i", 0.1092, 0.8457, 0.4534], ["O", "2i", 0.2496, 0.5807, 0.6506], ["O", "2i", 0.4434, 0.1582, 0.429], ["O", "2i", 0.4006, 0.9569, 0.1817], ["Se", "2i", 0.2257, 0.4661, 0.3525], ["Se", "2i", 0.4408, 0.5548, 0.1432]], "relaxed_in": "r²SCAN+rVV10", "starting_structure": "a measured one from the Crystallography Open Database"}, "values": {"magnetic_order": "none", "kind_of_order_is_decided_in_this_method": true, "net_moment_μB_per_formula_unit": 0.0}, "ground_state": {"method": "r²SCAN+rVV10", "program": "dft", "energy_above_hull_meV_per_atom": 276}, "notes_on_the_results": {"notes": ["The crystal's relaxation moved far from the starting structure.", "No moments survive from a start with parallel spins."]}}